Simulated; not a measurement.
{"formula": "AgTcF6", "space_group": "R-3", "property": "relaxed structure and formation energy", "method": {"name": "r²SCAN", "program": "dft", "known_error": "On oxides and halides in our tests, it missed measured formation enthalpies by 0.07 eV per atom and volumes by 1% on average. Its competing phases and elements may have used any of our builds. Put on one zero, their energies agreed within 0.13 meV per atom in nine of ten, but about one magnetic run in fifty ended in another state."}, "notes": ["A learned potential took the relaxation's first steps, and DFT finished it. No distortion of lower symmetry was looked for, except any that an order of spins or orbitals brings, so the crystal may be unstable against one.", "The hull is built from a list of measured and predicted phases of these elements, in the same method. Most of those were relaxed by a learned potential and then loosely by DFT, which in a few left the potential's cell as it was.", "In our tests the cohesive energies of 22 transition metals missed by 0.4 eV per atom on average, and a compound carries its elements' errors in proportion.", "The density takes Tc's mass number as 98.", "The states at the Fermi level are averaged over about 0.1 eV.", "The formation energy is relative to fcc Ag, hcp Tc and F₂ molecules.", "Technetium has no stable isotope, so this crystal is radioactive.", "Without a U, r²SCAN can turn an insulating oxide or halide with moments into a metal.", "r²SCAN can give a metal moments that are too large, or that the real one lacks, and can choose the wrong order."], "caution": "Some of these results are doubtful; see the notes after them.", "values": {"formation_energy_eV_per_atom": -2.075, "energy_above_hull_meV_per_atom": 0, "cohesive_energy_eV_per_atom": 3.88, "band_gap_eV": 0.0, "states_at_fermi_level_per_eV_per_atom": 0.56, "unenhanced_sommerfeld_coefficient_mJ_per_K2_per_mol_of_atoms": 1.33, "density_g_per_cm3": 4.63, "volume_Å3_per_atom": 14.34, "magnetic_order": "ferromagnetic", "kind_of_order_is_decided_in_this_method": true, "net_moment_μB_per_formula_unit": 2.0, "dimensions_of_bonding": 3, "is_polar": false, "nearest_neighbours_Å": {"Tc–F": 1.9, "Ag–F": 2.33}, "neighbours": {"Ag": "6 F at 2.33 Å [AgF₆ octahedron]", "Tc": "6 F at 1.90 Å [TcF₆ octahedron]", "F": "1 Tc at 1.90 Å and 1 Ag at 2.33 Å (Tc–F–Ag 133°)"}, "shortest_distances_of_other_pairs_Å": {"Ag–Tc": 3.88}, "lowest_mixture_of_other_formulas": [{"formula": "AgTc2F11", "space_group": "I4/mcm", "share_of_atoms": 0.7, "formation_energy_eV_per_atom": -2.137, "structure_is_from": "Alexandria"}, {"formula": "Ag2TcF6", "space_group": "P4_2/mnm", "share_of_atoms": 0.225, "formation_energy_eV_per_atom": -1.924, "structure_is_from": "OQMD"}, {"formula": "AgF2", "space_group": "Pbca", "share_of_atoms": 0.075, "formation_energy_eV_per_atom": -1.328, "structure_is_from": "the Materials Project"}], "energy_above_that_mixture_meV_per_atom": -46}, "structure": {"cell": {"a": 5.19, "c": 14.754}, "sites": [["Ag", "3a", 0, 0, 0], ["Tc", "3b", 0, 0, 0.5], ["F", "18f", 0.017, 0.3064, 0.4258]], "relaxed_in": "r²SCAN", "before_relaxation": {"source": "a guess, made by putting other elements into another crystal's structure, and relaxing or resizing it with learned potentials", "space_group": "R-3", "cell": {"a": 5.217, "c": 14.752}, "sites": [["Ag", "3a", 0, 0, 0], ["Tc", "3b", 0, 0, 0.5], ["F", "18f", 0.0246, 0.3058, 0.4258]]}}, "notes_on_the_results": {"notes": ["Through its 6 F, Ag shares corners with 6 Tc. Through its 6 F, Tc shares corners with 6 Ag.", "Learned potentials relaxed some other structures of this formula and put them higher, and DFT didn't calculate them, so one may still be lower. The nearest is in space group C2/m, and is estimated to lie about 10 meV per atom higher.", "The relaxed crystal is itself among the listed phases, one built by analogy with a form of NaTcF₆.", "The Tc ions lie on a symmetry axis and, by a rough count from the net moment, may have their d level partly filled. Uniform strains that split it led to no clearly lower state, but no run started from a Jahn–Teller distortion that alternates from ion to ion. So r²SCAN could have missed a gap that needs such a distortion, or an order of the orbitals or charges."]}, "run_times": {"relaxation_and_ground_state": ["The learned potential PET-MAD, first guess at the structure, which DFT may not use (8 atoms): 12 s on 4 vCPUs (AMD EPYC).", "r²SCAN single point, 12 runs: from 4 s (8 atoms, 100 k-points, spin-polarised, light settings) to 17 s (8 atoms, 256 k-points, spin-polarised, light settings) on 4 vCPUs, summing to 1.9 min.", "r²SCAN single point, 10 runs (spin-polarised): from 7 s (8 atoms, 800 k-points) to 2.5 min (16 atoms, 400 k-points) on 16 vCPUs, summing to 6.2 min.", "r²SCAN relaxation, 3 runs (spin-polarised): from 17 s (8 atoms, 7×7×7 k-mesh, 7 steps) to 67 s (16 atoms, 168 k-points, 10 steps) on 16 vCPUs (Intel Xeon), summing to 2.2 min.", "r²SCAN single point with band energies, 2 runs (8 atoms, 800 k-points, spin-polarised): 17 s (bands at 56 k-points) and 30 s (bands at 350 k-points) on 16 vCPUs (Intel Xeon).", "Together these used 2.6 vCPU-hours."]}}